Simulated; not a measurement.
{"formula": "HgSb4S8", "space_group": "C2/c", "property": "relaxed structure and ground state", "method": {"name": "rVV10", "program": "VASP 6.6.1", "in_general": "The crystal is relaxed with density functional theory in VASP, a plane-wave PAW code, using rVV10, a nonlocal van der Waals functional, with spin. DFT starts from a learned potential's guess (PET-MAD or PET-OMat) where that lies near the starting structure, and from the starting structure too where the guess goes far. A few collinear magnetic orders are tried wherever a moment survives, and the relaxation keeps the starting symmetry unless such an order lowers it. All this is at 0 K, for perfectly ordered crystals, without zero-point energy, spin–orbit coupling or a Hubbard U. VASP gives the energies, forces and stresses, and our own optimiser moves the atoms and the cell, with the stress corrected for the finite cutoff."}, "values": {"volume_Å3_per_atom": 25.04, "density_g_per_cm3": 4.82, "formation_energy_eV_per_atom": -0.272, "band_gap_eV": 0.94, "least_direct_gap_eV": 1.15, "magnetic_order": "none"}, "structure": {"cell": {"a": 21.777, "b": 4.006, "c": 30.891, "beta": 104.96}, "sites": [["Hg", "4a", 0, 0, 0], ["Hg", "4e", 0, 0.5019, 0.25], ["Sb", "8f", 0.0757, 0.0295, 0.8708], ["Sb", "8f", 0.0757, 0.4748, 0.1207], ["Sb", "8f", 0.2119, 0.468, 0.041], ["Sb", "8f", 0.212, 0.0576, 0.7908], ["S", "8f", 0.0401, 0.0049, 0.6726], ["S", "8f", 0.04, 0.4955, 0.4227], ["S", "8f", 0.0945, -0.0029, 0.5604], ["S", "8f", 0.0943, 0.4993, 0.3105], ["S", "8f", 0.1807, 0.4787, 0.2271], ["S", "8f", 0.1809, 0.0078, 0.9772], ["S", "8f", 0.2233, 0.0148, 0.6488], ["S", "8f", 0.2232, 0.4913, 0.8988]], "relaxed_in": "rVV10", "starting_structure": "a measured one from the Crystallography Open Database", "before_relaxation": {"space_group": "C2/c", "cell": {"a": 21.426, "b": 3.995, "c": 30.154, "beta": 104.26}, "sites": [["Hg", "4a", 0, 0, 0], ["Hg", "4e", 0, 0.4966, 0.25], ["Sb", "8f", 0.0747, 0.062, 0.8695], ["Sb", "8f", 0.0751, 0.4411, 0.1194], ["Sb", "8f", 0.2133, 0.435, 0.0423], ["Sb", "8f", 0.2137, 0.1015, 0.7917], ["S", "8f", 0.0394, 0.0128, 0.6727], ["S", "8f", 0.0387, 0.4879, 0.4226], ["S", "8f", 0.0936, 0.0013, 0.5595], ["S", "8f", 0.0937, 0.4915, 0.3101], ["S", "8f", 0.1814, 0.4673, 0.2278], ["S", "8f", 0.1817, 0.0138, 0.978], ["S", "8f", 0.2224, 0.0226, 0.6487], ["S", "8f", 0.2219, 0.4866, 0.8986]]}}, "measured": ["Measured at an unlisted temperature: a = 21.426 Å, b = 3.995 Å, c = 30.154 Å and β = 104.26° (Borisov et al., Crystallography Reports 55, 224, 2010; COD 9017849). The relaxed volume is 4.1% larger. In the measured cell, the relaxed fractional coordinates put every atom within 0.18 Å of its measured place."], "notes_on_the_results": {"notes": ["Relaxed HgSb₄S₈: space group C2/c, 52 atoms in the primitive cell, 25.04 Å³ per atom, 4.82 g/cm³", "Neighbours: Hg1 and Hg2 have 2 S at 2.39 Å (180° apart) [4 more S at 3.39 to 3.42 Å]. Sb1, Sb2 and Sb3 have 5 S at 2.53 to 2.97 Å [more S from 3.34 Å]. Sb4 has 6 S at 2.54 to 3.30 Å [1 more S at 3.57 Å]. S1, S2, S5 and S6 have 3 Sb at 2.53 to 2.89 Å. S3 has 1 Hg at 2.39 Å and 2 Sb at 2.76 and 2.92 Å. S4 has 1 Hg at 2.39 Å and 3 Sb (1 at 2.76, 1 at 2.92 and 1 at 3.30 Å). S7 and S8 have 1 S at 2.10 Å and 2 Sb at 2.73 to 2.97 Å. The shortest Sb–Sb distance is 3.79 Å.", "The strongest bonds, judged by their lengths, form layers, and the shortest contact between those is Sb–S at 3.30 Å.", "DFT ends in this structure both from the starting structure and from a learned potential's guess.", "Formation energy: −0.272 eV per atom, from bcc Hg (space group Im-3m; rVV10 puts this form 18 meV per atom lower than α-Hg), rhombohedral Sb (space group R-3m) and orthorhombic S₈ (space group Fddd).", "Magnetism: no moments survive from a start with parallel spins.", "Band gap (rVV10): 0.94 eV, indirect, from a point near k = (0, 0.23, 0) to a point near k = (0.47, 0, −0.34). The least direct gap is 1.15 eV, at a point near k = (0.22, 0, −0.11). Here k is in the reciprocal axes of the conventional cell."]}, "run_times": {"this_calculation": ["The learned potential PET-MAD, first guess at the structure, which DFT may not use (52 atoms): 16 s on 4 vCPUs (Intel Xeon).", "VASP, rVV10 single point, 2 runs (52 atoms, 12 k-points, spin-polarised, light settings): 12 to 13 min each on 32 vCPUs.", "The learned potential PET-OMat, finite-difference Hessian to precondition DFT's relaxation, 3 runs (52 atoms): 12 to 16 s each on 4 vCPUs, summing to 43 s.", "VASP, rVV10 relaxation, 3 runs (52 atoms): from 37 min (12 k-points, 6 steps) to 2.4 h (12 k-points, 14 steps) on 32 vCPUs, summing to 3.9 h.", "VASP, rVV10 single point with band energies (52 atoms, 12 k-points, bands at 139 k-points): 3.1 h on 32 vCPUs (AMD EPYC).", "Together these used 238 vCPU-hours."]}}